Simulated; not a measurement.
{"formula": "AgScHfS4", "space_group": "Imma", "property": "electronic permittivity and Born charges", "method": {"name": "HSE06 perturbation theory, with the ions held, on the structure from r²SCAN", "program": "dft", "known_error": "In our tests of HSE06 on 19 crystals without moments, the electronic permittivity was typically 2% from the measured one, and at worst 35% too low."}, "notes": ["The indices and the reflectance, at normal incidence, hold well below the gap and above the vibrations, and the polarisability is by Clausius and Mossotti's relation. A single permittivity is a mean over directions, and the single index and the reflectance follow from the mean electronic permittivity. The principal indices are listed lowest first, and the birefringence is their spread.", "Tensors have x along a and y in the plane of a and b, and a Born tensor is that of the atom at its site's listed position, with a row for each direction of the field. An element's sites are numbered in the structure's order.", "The structure's stability wasn't tested in HSE06.", "The values leave out spin–orbit coupling.", "The remaining notes are on the crystal's structure and ground state.", "r²SCAN puts Cu's and Ag's filled d levels too high, so such a compound's gap is typically 0.6 to 1.1 eV too narrow, and can close."], "caution": "Some of these results are doubtful; see the notes after them.", "structure": {"cell": {"a": 7.532, "b": 7.59, "c": 10.718}, "sites": [["Ag", "4e", 0, 0.25, 0.6216], ["Sc", "4a", 0, 0, 0], ["Hf", "4c", 0.25, 0.25, 0.25], ["S", "8h", 0, 0.021, 0.2432], ["S", "8i", 0.2313, 0.25, 0.0139]], "relaxed_in": "r²SCAN", "starting_structure": "a calculated one from the Alexandria database"}, "values": {"electronic_permittivity": 6.76, "refractive_index": 2.6, "principal_refractive_indices": [2.561, 2.602, 2.636], "birefringence": 0.075, "reflectance_below_the_gap": 0.197, "electronic_polarisability_Å3_per_formula_unit": 24.0, "electronic_permittivity_tensor": [[6.95, 0, 0], [0, 6.56, 0], [0, 0, 6.77]], "born_charges_e": [{"site": "Ag", "mean": 1.08, "tensor": [[1.04, 0, 0], [0, 1.12, 0], [0, 0, 1.09]]}, {"site": "Sc", "mean": 3.6, "tensor": [[2.94, 0, 0], [0, 4.35, 1.43], [0, 1.69, 3.49]]}, {"site": "Hf", "mean": 5.23, "tensor": [[6.57, 0, 1.27], [0, 3.79, 0], [1.01, 0, 5.33]]}, {"site": "S1", "mean": -2.52, "tensor": [[-3.16, 0, 0], [0, -2.3, -0.36], [0, -0.21, -2.09]]}, {"site": "S2", "mean": -2.44, "tensor": [[-2.11, 0, -0.31], [0, -2.33, 0], [-0.47, 0, -2.87]]}]}, "ground_state": {"method": "r²SCAN", "program": "dft", "energy_above_hull_meV_per_atom": 0, "magnetic_order": "none"}, "notes_on_the_results": {"notes": ["The DFT code puts the error of ε∞ from its k-points at 0.074, or 1.1% of its mean, which is within the 5% that we allow.", "Where the gap without exact exchange is narrow or closed, as it is here, HSE06's electronic permittivity can be far off."]}, "run_times": {"this_property": ["HSE06 single point (14 atoms, 3×3×3 k-mesh): 14 s on 16 vCPUs (AMD EPYC).", "HSE06 DFPT permittivity and Born charges with their ground state (14 atoms, 3×3×3 k-mesh, 6×6×6 k-mesh for the field's response in a reduced basis, 2×2×2 k-mesh for the exact exchange in that response): 31 min on 32 vCPUs (AMD EPYC).", "Together these used 17 vCPU-hours."]}}